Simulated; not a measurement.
{"formula": "MgCoFe4O8", "space_group": "R3m", "property": "electric field gradients and quadrupole couplings", "method": {"name": "r²SCAN+U (U = 2.3 eV on Co and 2.5 eV on Fe)", "program": "dft", "known_error": "In our tests on 74 crystals, none a known magnet or with a U, 83 quadrupole couplings lay typically 10% from the measured ones, but small ones can be far off, and in four salts with nearly degenerate d orbitals Fe's Mössbauer splittings were mostly 1.6 to 3 times too large."}, "notes": ["The gradients are for atoms at rest. Vzz is the tensor's principal value of largest size. A coupling is the size of eQVzz/h, for the isotope's tabulated quadrupole moment Q (Stone, IAEA, INDC(NDS)-0833, 2021). A site's number counts its element's sites in the structure's order.", "The gradients are those of the magnetic state, whose order, uneven filling of the orbitals or slight distortion can give a site a gradient or an asymmetry that the structure's symmetry forbids. Where it makes a site's atoms differ, the largest is given. An NQR line leaves out the hyperfine field of that order, which would split it.", "The remaining notes are on the crystal's structure and ground state.", "In our tests on oxides, the gap in r²SCAN with a U missed measured ones by 0.5 eV on average, and was about as often too wide as too narrow.", "r²SCAN+U can choose the wrong magnetic order, or give one to a crystal that really has none."], "caution": "Some of these results are doubtful; see the notes after them.", "structure": {"cell": {"a": 5.946, "c": 14.593}, "sites": [["Mg", "3a", 0, 0, 0], ["Co", "3a", 0, 0, 0.3772], ["Fe", "3a", 0, 0, 0.6217], ["Fe", "9b", 0.1691, 0.8309, 0.8318], ["O", "3a", 0, 0, 0.2417], ["O", "3a", 0, 0, 0.7538], ["O", "9b", 0.1545, 0.8455, 0.0888], ["O", "9b", 0.1745, 0.8255, 0.5783]], "relaxed_in": "r²SCAN+U (U = 2.3 eV on Co and 2.5 eV on Fe)", "starting_structure": "a calculated one from the Materials Project"}, "values": {"sites": {"Mg": {"Vzz_1e21_V_per_m2": -0.24, "asymmetry": 0.0, "isotope": "25Mg", "quadrupole_coupling_size_MHz": 1.16, "highest_NQR_line_MHz": 0.349}, "Co": {"Vzz_1e21_V_per_m2": 0.108, "asymmetry": 0.0, "Vzz_axis": "along c (towards a neighbouring O)", "isotope": "59Co", "quadrupole_coupling_size_MHz": 1.09, "highest_NQR_line_MHz": 0.234}, "Fe1": {"Vzz_1e21_V_per_m2": 1.28, "asymmetry": 0.0}, "Fe2": {"Vzz_1e21_V_per_m2": 2.42, "asymmetry": 0.05}, "O1": {"Vzz_1e21_V_per_m2": 2.6, "asymmetry": 0.0, "isotope": "17O", "quadrupole_coupling_size_MHz": 1.61, "highest_NQR_line_MHz": 0.483}, "O2": {"Vzz_1e21_V_per_m2": 3.44, "asymmetry": 0.0, "isotope": "17O", "quadrupole_coupling_size_MHz": 2.13, "highest_NQR_line_MHz": 0.638}, "O3": {"Vzz_1e21_V_per_m2": -3.76, "asymmetry": 0.83, "isotope": "17O", "quadrupole_coupling_size_MHz": 2.33, "highest_NQR_line_MHz": 0.633}, "O4": {"Vzz_1e21_V_per_m2": 3.99, "asymmetry": 0.93, "isotope": "17O", "quadrupole_coupling_size_MHz": 2.47, "highest_NQR_line_MHz": 0.661}}}, "ground_state": {"method": "r²SCAN+U", "program": "dft", "energy_above_hull_meV_per_atom": 13, "magnetic_order": "ferrimagnetic"}, "notes_on_the_results": {"notes": ["By Löwdin's projections, Co's d orbitals hold 7.25 electrons, and dxy + dx²−y² − (dxz + dyz)/2 − dz² is −0.01, with z along the axis of Vzz. These counts move charge from anions to cations, so they compare only between sites with like neighbours, and to about 0.03 electron. A positive imbalance makes Vzz more positive, but uneven p orbitals, which aren't counted, often outweigh it.", "Where the asymmetry is near 1, Vzz's sign and axis say little.", "The remaining notes are on the crystal's structure and ground state.", "The electrons with a U may settle in several states, and this is the lowest that a search found in this cell."]}, "run_times": {"this_property": ["r²SCAN+U single point with electric field gradients (14 atoms, 320 k-points, spin-polarised): 74 s on 4 vCPUs (AMD EPYC).", "r²SCAN+U single point (14 atoms, 320 k-points, spin-polarised): 89 s on 4 vCPUs (AMD EPYC).", "Together these used 11 vCPU-minutes."]}}